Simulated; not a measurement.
{"formula": "ZnGeN2", "space_group": "Pna2_1", "property": "relaxed structure and ground state", "method": {"name": "revPBE+D3", "program": "dft", "in_general": "The crystal is relaxed with density functional theory in a plane-wave PAW code, using revPBE+D3, with spin. That is revPBE, a GGA functional, with the D3(BJ) correction for dispersion forces. DFT starts from a learned potential's guess (PET-MAD or PET-OMat) where that lies near the starting structure, and from the starting structure too where the guess goes far. A few collinear magnetic orders are tried wherever a moment survives, and the relaxation keeps the starting symmetry unless such an order lowers it. All this is at 0 K, for perfectly ordered crystals, without zero-point energy, spin–orbit coupling or a Hubbard U."}, "structure": {"cell": {"a": 5.454, "b": 6.431, "c": 5.204}, "sites": [["Zn", "4a", 0.0836, 0.1245, 0], ["Ge", "4a", 0.0768, 0.6254, 0.0001], ["N", "4a", 0.0668, 0.6111, 0.3594], ["N", "4a", 0.0971, 0.1393, 0.391]], "relaxed_in": "revPBE+D3", "starting_structure": "a measured one from the Crystallography Open Database", "before_relaxation": {"space_group": "Pna2_1", "cell": {"a": 5.454, "b": 6.441, "c": 5.194}, "sites": [["Zn", "4a", 0.083, 0.12, 0], ["Ge", "4a", 0.083, 0.625, 0], ["N", "4a", 0.07, 0.615, 0.365], ["N", "4a", 0.095, 0.14, 0.385]]}}, "values": {"volume_Å3_per_atom": 11.41, "density_g_per_cm3": 6.04, "formation_energy_eV_per_atom": -0.217, "band_gap_eV": 1.85, "least_direct_gap_eV": 1.85, "magnetic_order": "none"}, "measured": ["Measured at an unlisted temperature: a = 5.454 Å, b = 6.441 Å and c = 5.194 Å (Wintenberger et al., Materials Research Bulletin 8, 1049, 1973; COD 1528213). The relaxed volume is the same. In the measured cell, the relaxed fractional coordinates put every atom within 0.05 Å of its measured place."], "notes_on_the_results": {"notes": ["Relaxed ZnGeN₂: space group Pna2_1, 16 atoms in the primitive cell, 11.41 Å³ per atom, 6.04 g/cm³", "Neighbours: Zn has 4 N (1 at 2.02 and 3 at 2.04 Å) [ZnN₄ tetrahedron, angles 107 to 114°]. Ge has 4 N (1 at 1.86 and 3 at 1.87 Å) [GeN₄ tetrahedron]. N1 has 2 Ge at 1.86 and 1.87 Å and 2 Zn at 2.02 and 2.04 Å. N2 has 2 Ge at 1.87 Å and 2 Zn at 2.04 Å. The shortest Zn–Ge distance is 3.13 Å, Ge–Ge 3.16 Å and Zn–Zn 3.17 Å.", "Formation energy: −0.217 eV per atom, from hcp Zn (space group P6_3/mmc), Ge (space group Fd-3m) and N₂ molecules.", "Magnetism: no moments survive from a start with parallel spins.", "Band gap (revPBE+D3): 1.85 eV, direct, at Γ."]}, "run_times": {"this_calculation": ["revPBE+D3 single point, 2 runs (16 atoms): 10 s (54 k-points, spin-polarised) and 14 s (200 k-points) on 4 vCPUs (AMD EPYC).", "revPBE+D3 relaxation (16 atoms, 54 k-points, 4 steps): 7 s on 4 vCPUs (AMD EPYC).", "revPBE+D3 single point with band energies, 2 runs (16 atoms, 54 k-points): 7 s (bands at 4 k-points) and 18 s (bands at 93 k-points) on 4 vCPUs (AMD EPYC).", "s-dftd3, D3 dispersion energies at several volumes (16 atoms): 1 s on 4 vCPUs (AMD EPYC).", "Together these used 3.8 vCPU-minutes."]}}